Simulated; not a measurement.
{"formula": "CoIr5Al6", "space_group": "Cmmm", "property": "Bader charges", "method": {"name": "r²SCAN, with Bader's analysis of the density", "program": "our DFT code", "known_error": "In our tests on over 100 crystals, our DFT code's and VASP's mean charges of an element differed by 0.01 e in the median, and by about 0.3 e at most, in perchlorates, where our DFT code's match a calculation with all the electrons."}, "notes": ["Sites are numbered by element in the order of the structure's list, and are given only where an element's atoms differ by 0.05 e or more.", "A Bader charge is not an oxidation state: in a salt it's usually smaller, and in an alloy it also counts how the atoms share the space.", "Our own script averages the atoms' charges, and gives any maximum of the density on a bond between two like atoms of a non-metal or metalloid to those atoms.", "Electrons between the atoms, as in an electride, count as an atom's unless the density has a maximum there.", "The values leave out spin–orbit coupling.", "The remaining notes are on the crystal's structure and ground state.", "r²SCAN can give a metal moments that are too large, or that the real one lacks, and can choose the wrong order."], "structure": {"cell": {"a": 4.214, "b": 12.644, "c": 5.928}, "sites": [["Co", "2a", 0, 0, 0], ["Ir", "2d", 0, 0, 0.5], ["Ir", "4i", 0, 0.3339, 0], ["Ir", "4j", 0, 0.3329, 0.5], ["Al", "4l", 0, 0.5, 0.2417], ["Al", "8n", 0, 0.1636, 0.2452]], "relaxed_in": "r²SCAN", "starting_structure": "a calculated one from the Alexandria database"}, "values": {"mean_charges_e": {"Co": -0.93, "Ir": -2.51, "Al": 2.25}, "charges_of_unlike_sites_e": {"Ir1": -2.69, "Ir2": -2.8, "Ir3": -2.14}, "mean_basin_volumes_Å3": {"Co": 14.9, "Ir": 23.5, "Al": 4.3}}, "ground_state": {"method": "r²SCAN", "program": "our DFT code", "energy_above_hull_meV_per_atom": 0, "magnetic_order": "ferromagnetic"}, "run_times": {"this_property": ["Our DFT code, r²SCAN single point with Bader charges (12 atoms, 560 k-points, spin-polarised): 38 s on 16 vCPUs (AMD EPYC)."]}}